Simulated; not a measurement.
{"formula": "Ca2TaN3", "space_group": "Cmc2_1", "property": "band gap under pressure", "method": {"name": "r²SCAN, from cells of slightly less and more volume with the shape and atoms relaxed, at 0 K", "program": "dft", "known_error": "In our tests of r²SCAN on nine mostly stiff crystals without moments, the gap's dE/d ln V was on average 1.0 eV from the measured one and its dE/dP 7 meV per GPa, though a soft crystal's error per GPa can be many times that."}, "notes": ["The slopes leave out spin–orbit coupling, which can change them.", "The remaining notes are on the crystal's structure and ground state.", "The gap in r²SCAN is typically 20 to 30% too narrow, by our tests.", "With spin–orbit coupling a gap in r²SCAN is usually too narrow, so it needn't be nearer the real one than the gap without."], "caution": "Some of these results are doubtful; see the notes after them.", "values": {"gap_slope_with_pressure_meV_per_GPa": null, "gap_slope_with_log_volume_eV": null, "least_direct_gap_slope_with_log_volume_eV": -1.14, "hydrostatic_bulk_modulus_GPa": 86.3}, "structure": {"cell": {"a": 11.34, "b": 6.696, "c": 5.123}, "sites": [["Ca", "8b", 0.1648, 0.1637, 0], ["Ta", "4a", 0, 0.3408, 0.4668], ["N", "4a", 0, 0.3747, 0.0876], ["N", "8b", 0.1428, 0.1914, 0.5249]], "relaxed_in": "r²SCAN", "starting_structure": "a calculated one from the Alexandria database"}, "ground_state": {"method": "r²SCAN", "program": "dft", "energy_above_hull_meV_per_atom": 0, "band_gap_eV": 3.38, "band_gap_with_spin_orbit_eV": 3.28, "magnetic_order": "none"}, "notes_on_the_results": {"notes": ["With 2% less and more volume (steps of 0.02 in ln V), and the shape and atoms relaxed, the pressure changes by +1.79 and −1.66 GPa, which is a bulk modulus of 86.3 GPa. Each 1% of volume changes a by 0.17%, b by 0.01% and c by 0.83%.", "The r²SCAN gap changes by +23 meV when squeezed and by −35 meV when stretched. Those make no single slope, as the bottom of the conduction bands moves to another k-point when stretched. The squeezed side alone gives a dE/d ln V of −1.14 eV and the stretched side −1.74, and neither counts as a result.", "The least direct gap changes by +23 meV when squeezed and by −22 meV when stretched, so its dE/d ln V is −1.14 eV and its dE/dP is 13.2 meV per GPa."]}, "run_times": {"this_property": ["r²SCAN relaxation in a fixed cell, 6 runs (12 atoms, 192 k-points): from 11 s (3 steps) to 21 s (4 steps) on 16 vCPUs (AMD EPYC), summing to 97 s.", "r²SCAN single point with band energies, 3 runs (12 atoms, 48 k-points): from 18 s (bands at 50 k-points) to 20 s (bands at 51 k-points) on 4 vCPUs (AMD EPYC), summing to 57 s.", "Together these used 30 vCPU-minutes."]}}